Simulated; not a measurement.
{"formula": "La2Hf2O7", "space_group": "Fd-3m", "property": "point defect", "of": {"defect": "interstitial Hf"}, "method": {"name": "HSE06 supercell at one k-point, with the atoms held where r²SCAN left them after a search in PBEsol, and corrected for its size", "program": "VASP 6.6.1, with our DFT code for the band gap and the permittivities, and pydefect 0.10.1 for the correction", "known_error": "This sort of defect wasn't checked systematically, but donors' levels deeper than 0.1 eV were 0.3 eV from measured ones on average, and anion vacancies' 0.5 eV."}, "notes": ["Each charge's spin was chosen in PBEsol, at a k-point that splits degenerate levels, so a higher one may be the true one. Only its likeliest places were calculated, so a lower one may have been missed. Only the nearest neighbours are listed, so longer bonds may be left out.", "The remaining notes are on the crystal's structure and ground state.", "The gap in r²SCAN is typically 20 to 30% too narrow, by our tests."], "caution": "Some of these results are doubtful; see the notes after them.", "values": {"host_band_gap_eV": 5.98, "stable_charges": null, "transition_levels": [{"charges": "+4/+3", "above_valence_band_eV": 4.14, "below_conduction_band_eV": 1.84}, {"charges": "+3/+2", "above_valence_band_eV": 4.22, "below_conduction_band_eV": 1.77}, {"charges": "+2/-2", "above_valence_band_eV": 4.81, "below_conduction_band_eV": 1.17}, {"charges": "-2/-4", "above_valence_band_eV": null, "below_conduction_band_eV": null}]}, "structure": {"origin_choice": 2, "cell": {"a": 10.773}, "sites": [["La", "16c", 0, 0, 0], ["Hf", "16d", 0.5, 0.5, 0.5], ["O", "8a", 0.125, 0.125, 0.125], ["O", "48f", 0.42, 0.125, 0.125]], "relaxed_in": "r²SCAN", "starting_structure": "a calculated one from the Materials Project"}, "ground_state": {"method": "r²SCAN", "program": "our DFT code", "energy_above_hull_meV_per_atom": 0, "magnetic_order": "none"}, "notes_on_the_results": {"notes": ["Charges from +4 to −4 were calculated, in a supercell of 88 atoms whose images lie 10.8 Å apart. There, at one mean-value k-point, away from Γ, VASP relaxed 21 defect structures with PBEsol, and then, with r²SCAN, the best at each charge that the defect held. A relaxation stops, often at its first step in the second functional, once it is predicted to gain under 4 meV more in the first or 8 meV in the second, and that gain is counted. One that runs out of steps may have up to 50 meV left. The size correction (after Kumagai and Oba) uses a static permittivity of 27.", "VASP then ran HSE06 on nine of the defect's structures and on the perfect cell, with the atoms held. Those are the states that were stable in r²SCAN or might become so, and the hybrid hasn't tested any other charge. The valence-band top is the perfect cell's highest level, moved by r²SCAN's step from its k-point to the true top, and the gap of 6.0 eV is HSE06's by our DFT code. These values leave out spin–orbit coupling, which narrows the ground state's gap by 0.06 eV.", "The study in r²SCAN has these doubts. At a charge of −4, but for the move of the conduction-band bottom to HSE06's, electrons are bound hardly more deeply than in the perfect crystal, if at all, and may lie on the host. So that charge isn't counted. Whether a charge more negative than −2 is stable isn't known, since that turns on an energy that this method can't give. The hybrid ran only on its structures, so a level beside a charge of −4 isn't settled here either.", "As the Fermi level rises through the gap, the defect's charge seems to go from +4 to +3, then +2, then −2, then −4. (+4/+3) lies 4.14 eV above the valence-band top and 1.84 eV below the conduction-band bottom. (+3/+2) lies 4.22 eV above the valence-band top and 1.77 eV below the conduction-band bottom. (+2/−2) lies 4.81 eV above the valence-band top and 1.17 eV below the conduction-band bottom. It takes more than one electron at once (negative U), and there the charge +1 lies 0.19 eV higher, 0 lies 0.01 eV higher and −1 lies 0.22 eV higher. (−2/−4) isn't settled, and came out 5.09 eV above the valence-band top and 0.90 eV below the conduction-band bottom. It takes more than one electron at once (negative U), and there the charge −3 lies 0.18 eV higher.", "Counting from the valence-band top, the study from r²SCAN's energies, in the same gap, has (+4/+3) at 4.07 eV; (+3/+2) at 4.10 eV; (+2/−2) at 4.79 eV; (−2/−4) at 5.04 eV. Not all of that study's levels are settled.", "At a charge of +4, it has 7 O at 2.02 to 2.40 Å. At a charge of +3, with one unpaired electron and 55% of the atoms' spin on one Hf, it has 7 O at 2.07 to 2.45 Å. At a charge of +2, with two unpaired electrons and 53% of the atoms' spin on one Hf, it has 7 O at 2.12 to 2.44 Å. At a charge of −2, it has 6 O at 2.05 to 2.14 Å. At a charge of −4, it has 6 O at 2.10 Å.", "Where Hf has a partly filled d or f shell, its levels are less sure, since its structures and spins are r²SCAN's, and a hybrid too can misplace such a shell. Much of the conduction-band bottom lies on La, whose 4f levels r²SCAN misplaces, so the defect's levels are less sure than usual.", "The charge +3 is stable by only 0.04 eV, which is within this method's error, so it may not be stable at all. HSE06 often makes so wide a gap too narrow, by a few tenths of an eV or, in the widest, by over 2 eV, so levels may lie further from one edge or both than is given, and one just inside the true gap may be missed.", "The remaining notes are on the crystal's structure and ground state.", "Learned potentials relaxed some other structures of this formula and put them higher, and DFT didn't calculate them, so one may still be lower."]}, "run_times": {"this_property": ["Our DFT code, HSE06 single point with band energies (22 atoms, 16 k-points, bands at 1 k-point): 55 s on 16 vCPUs (AMD EPYC).", "Our DFT code, r²SCAN single point with band energies (22 atoms, 4×4×4 k-mesh, bands at 4 k-points): 9 s on 4 vCPUs (AMD EPYC).", "Our DFT code, r²SCAN DFPT Γ-point phonons, permittivity and Born charges with their ground state (22 atoms, 3×3×3 k-mesh, further k-points of its own for the field's response): 45 s on 16 vCPUs (AMD EPYC).", "pydefect, finite-size charge corrections, 35 runs: 2 to 4 s each on 4 vCPUs, summing to 81 s.", "Its runs, timed or not, include those on the perfect crystal, and the semilocal search for the defect's structures."]}}